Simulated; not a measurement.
{"material": "Sb(0001) on Mo₂C(101) (ζ-Fe₂N structure)", "family": "metal films on conducting carbides and nitrides", "design": {"metal": "Sb(0001)", "substrate": "Mo2C(101)"}, "interface": "Sb(0001) on Mo₂C(101) (ζ-Fe₂N structure)", "metal_structure": "α-arsenic", "model": "A clean film on a clean face, at 0 K. It is strained to a common cell with at least six of its atoms to a layer, and never to a smaller one or a multiple of that, even where the two lattices match, so it usually meets the face at many different sites. The work of adhesion is the work to part them, or twice the metal's surface energy if that is less. The contact angle follows from it by the Young–Dupré equation.", "method": "r²SCAN+rVV10 with PAW, in the DFT code. The learned potential PET-MAD searched for the face's reconstruction and the film's placing, and DFT relaxed the lowest that it found, with the ceramic's lower half held and the film's outer layers rigid. There is no dipole correction. The search had left different reconstructions on the slab's top and its underside, and the film was laid on each. The first is the top's, and the second is the underside's, copied to the top. The work is counted from the more stable interface, which is the first, to the lower of the two bare slabs and of the two free films. The structures, the distances and the work before the sides relax are that interface's. The ceramic's surface energy is that of a slab with the lower of those two reconstructions on both sides, by r²SCAN+rVV10, with its own PAW datasets and a smooth cutoff centred on 450 eV. Each material's crystal, the ceramic's surface energy and the metal's were calculated once beforehand, and aren't among this design's timed runs. The crystals are from the DFT code, and a surface energy whose method isn't given above is from the DFT code.", "check_against_measurements": {"summary": "The work of adhesion was compared with published wetting, mostly read at second hand (Samsonov 1980, Xiao 1996, Nicholas 1998, Frage 2002, and others). Nearly all is of liquid drops, whose works were divided by 0.78, the median ratio of the liquids' measured tensions to the calculated surface energies. Only six pairs on these crystals were scored, too few for a verdict. Changes between Ag, Cu, Co and Ni on TiN were 0.89 J/m² off, against 1.68 for predicting none. The one change of substrate was 2.7 J/m² off, against a single doubtful angle for Co on ZrN, so the least change is supported only for a change of metal. On TiN and TiC, Ag, Cu, Co and Sn came out 0.5 to 1.2 J/m² too high. Pairs that reacted in the laboratory or were disputed were left out, though some are allowed here, such as Co on TiC. The angle was not scored, and the height is unchecked. Those six are all on the rock salt structure. Two that were found later, Cu on Mo₂C and Ag on Ti₂SnC, were missed by 0.1 and 0.2 J/m². The second was calculated to wet fully, so its value is just twice silver's surface energy. The other structures are unchecked, as are films of Sb, Bi and compounds.", "properties": {"work of adhesion": {"bar": "missed, with an error in a change of 1.30 J/m² where at most 0.45 was allowed, on 4 independent changes where 8 were needed", "least_change_taken_as_resolved": "1.5 J/m²"}}}, "caution": "Some of these results are doubtful; see the notes after them.", "work_of_adhesion_J_per_m2": 0.6, "work_to_part_J_per_m2": 1.55, "work_to_part_before_sides_relax_J_per_m2": 2.48, "work_to_part_by_PET_MAD_J_per_m2": null, "given_back_as_sides_relax_J_per_m2": null, "contact_angle_degrees": 0, "metal_surface_energy_J_per_m2": 0.3, "ceramic_surface_energy_mean_of_both_faces_J_per_m2": 3.02, "first_layer_above_highest_ceramic_atom_angstrom": 1.99, "first_layer_to_nearest_ceramic_atom": {"Sb–Mo": {"least_angstrom": 2.71, "mean_angstrom": 2.8, "film_atoms": 8, "film_atoms_near_the_least": 8, "near_means_within_angstrom": 0.35}, "Sb–C": {"least_angstrom": 2.89, "mean_angstrom": 3.14, "film_atoms": 8, "film_atoms_near_the_least": 6, "near_means_within_angstrom": 0.35}}, "in_the_top_angstrom_of_a_cell_of_the_bare_face": "2 C and 4 Mo, for the reconstruction under the film", "area_angstrom2": 127.2, "film_principal_strains": [0.0467, -0.0635], "angle_as_laid_between_film_shortest_in_plane_bond_and_face_shortest_repeat_degrees": 0.0, "k_mesh": [4, 2, 1], "crystals": ["Mo₂C is indexed in Pbcn, with a = 4.718 Å, b = 6.040 Å, c = 5.197 Å, as DFT relaxed it. It started from the Materials Project's entry mp-1552, which PET-MAD relaxed first.", "Sb is indexed in R-3m, with a = 4.328 Å, c = 11.344 Å, as DFT relaxed it. It started from the Crystallography Open Database's entry 9009655, which PET-MAD relaxed first."], "structure_relaxed_by_PET_MAD": {"cell_angstrom": [[-7.02, 0.0, 0.0], [0.0, -18.12, 0.0], [0.0, 0.0, 31.579]], "elements": ["Mo", "Mo", "Mo", "Mo", "Mo", "Mo", "C", "C", "C", "C", "C", "C", "Mo", "Mo", "Mo", "Mo", "Mo", "Mo", "Mo", "Mo", "Mo", "Mo", "Mo", "Mo", "C", "C", "C", "C", "C", "C", "Mo", "Mo", "Mo", "Mo", "Mo", "Mo", "Mo", "Mo", "Mo", "Mo", "Mo", "Mo", "C", "C", "C", "C", "C", "C", "Mo", "Mo", "Mo", "Mo", "Mo", "Mo", "Mo", "Mo", "Mo", "Mo", "Mo", "Mo", "C", "C", "C", "C", "C", "C", "Mo", "Mo", "Mo", "Mo", "Mo", "Mo", "Mo", "Mo", "Mo", "Mo", "Mo", "Mo", "C", "C", "C", "C", "C", "C", "Mo", "Mo", "Mo", "Mo", "Mo", "Mo", "Mo", "Mo", "Mo", "Mo", "Mo", "Mo", "C", "C", "C", "C", "C", "C", "Mo", "Mo", "Mo", "Mo", "Mo", "Mo", "Sb", "Sb", "Sb", "Sb", "Sb", "Sb", "Sb", "Sb", "Sb", "Sb", "Sb", "Sb", "Sb", "Sb", "Sb", "Sb", "Sb", "Sb", "Sb", "Sb", "Sb", "Sb", "Sb", "Sb", "Sb", "Sb", "Sb", "Sb", "Sb", "Sb", "Sb", "Sb", "Sb", "Sb", "Sb", "Sb", "Sb", "Sb", "Sb", "Sb", "Sb", "Sb", "Sb", "Sb", "Sb", "Sb", "Sb", "Sb"], "positions_angstrom": [[-6.094, -8.302, 5.5], [-6.094, -2.262, 5.5], [-6.094, -14.342, 5.5], [-6.236, -11.321, 5.655], [-6.236, -5.281, 5.655], [-6.236, -17.361, 5.655], [-1.283, -11.378, 5.688], [-1.283, -5.338, 5.688], [-1.283, -17.418, 5.688], [-4.729, -9.807, 5.515], [-4.729, -3.767, 5.515], [-4.729, -15.847, 5.515], [-3.352, -11.323, 6.053], [-3.352, -5.283, 6.053], [-3.352, -17.363, 6.053], [-3.399, -8.304, 6.266], [-3.399, -2.264, 6.266], [-3.399, -14.344, 6.266], [-1.224, -9.769, 7.119], [-1.224, -3.729, 7.119], [-1.224, -15.809, 7.119], [-1.192, -6.74, 7.238], [-1.192, -0.7, 7.238], [-1.192, -12.78, 7.238], [-4.725, -6.781, 5.513], [-4.725, -0.741, 5.513], [-4.725, -12.821, 5.513], [-6.771, -8.296, 7.381], [-6.771, -2.256, 7.381], [-6.771, -14.335, 7.381], [-5.303, -6.77, 7.677], [-5.303, -0.73, 7.677], [-5.303, -12.81, 7.677], [-5.309, -9.838, 7.677], [-5.309, -3.798, 7.677], [-5.309, -15.878, 7.677], [-3.107, -8.266, 8.815], [-3.107, -2.226, 8.815], [-3.107, -14.306, 8.815], [-3.076, -11.364, 8.804], [-3.076, -5.324, 8.804], [-3.076, -17.404, 8.804], [-5.149, -11.341, 9.147], [-5.149, -5.301, 9.147], [-5.149, -17.381, 9.147], [-1.639, -9.799, 9.147], [-1.639, -3.759, 9.147], [-1.639, -15.839, 9.147], [-0.207, -11.344, 9.407], [-0.207, -5.304, 9.407], [-0.207, -17.384, 9.407], [-0.174, -8.324, 9.443], [-0.174, -2.284, 9.443], [-0.174, -14.364, 9.443], [-4.999, -9.799, 10.606], [-5.02, -3.756, 10.603], [-5.019, -15.832, 10.598], [-4.959, -6.755, 10.627], [-4.974, -0.71, 10.632], [-4.974, -12.785, 10.639], [-0.034, -6.802, 10.88], [-0.05, -0.758, 10.882], [-0.05, -12.826, 10.891], [-3.56, -8.317, 10.923], [-3.582, -2.267, 10.918], [-3.573, -14.338, 10.915], [-2.11, -6.802, 11.152], [-2.125, -0.759, 11.157], [-2.12, -12.822, 11.177], [-2.11, -9.826, 11.187], [-2.126, -3.758, 11.164], [-2.133, -15.851, 11.17], [-6.96, -8.35, 12.308], [-6.941, -2.263, 12.367], [-6.955, -14.365, 12.341], [-6.895, -11.393, 12.463], [-6.896, -5.295, 12.345], [-6.928, -17.392, 12.369], [-1.948, -11.347, 12.718], [-1.944, -5.299, 12.628], [-1.989, -17.387, 12.66], [-5.458, -9.83, 12.67], [-5.473, -3.767, 12.71], [-5.48, -15.853, 12.663], [-4.02, -11.376, 12.875], [-4.02, -5.303, 12.83], [-4.071, -17.408, 12.877], [-3.933, -8.369, 12.983], [-3.97, -2.327, 12.981], [-3.985, -14.373, 12.96], [-1.702, -9.695, 14.026], [-1.765, -3.695, 13.97], [-1.788, -15.732, 13.932], [-1.864, -6.839, 14.02], [-1.915, -0.806, 14.06], [-1.908, -12.919, 14.126], [-3.839, -6.75, 14.377], [-3.923, -0.73, 14.404], [-3.918, -12.815, 14.443], [-0.315, -8.187, 14.49], [-0.416, -2.236, 14.504], [-0.343, -14.28, 14.499], [-5.833, -6.742, 14.389], [-5.929, -0.748, 14.519], [-5.893, -12.769, 14.552], [-6.001, -9.723, 14.611], [-6.05, -3.744, 14.651], [-6.11, -15.849, 14.607], [-5.194, -15.657, 17.167], [-8.922, -13.202, 16.903], [-5.274, -20.265, 16.94], [-7.974, -17.375, 16.091], [-5.581, -24.72, 17.044], [-8.978, -22.624, 16.625], [-5.431, -29.316, 16.879], [-9.117, -27.189, 16.76], [-9.678, -15.606, 18.308], [-6.52, -13.393, 18.48], [-9.842, -20.418, 18.305], [-6.389, -17.944, 18.53], [-10.05, -24.835, 18.277], [-6.668, -22.412, 18.358], [-10.077, -29.262, 18.536], [-6.706, -27.086, 18.35], [-7.434, -15.691, 20.788], [-3.924, -13.426, 20.788], [-7.434, -20.221, 20.788], [-3.924, -17.956, 20.788], [-7.434, -24.751, 20.788], [-3.924, -22.486, 20.788], [-7.434, -29.281, 20.788], [-3.924, -27.016, 20.788], [-5.094, -15.691, 22.298], [-8.604, -13.426, 22.298], [-5.094, -20.221, 22.298], [-8.604, -17.956, 22.298], [-5.094, -24.751, 22.298], [-8.604, -22.486, 22.298], [-5.094, -29.281, 22.298], [-8.604, -27.016, 22.298], [-9.774, -15.691, 24.569], [-6.264, -13.426, 24.569], [-9.774, -20.221, 24.569], [-6.264, -17.956, 24.569], [-9.774, -24.751, 24.569], [-6.264, -22.486, 24.569], [-9.774, -29.281, 24.569], [-6.264, -27.016, 24.569], [-7.434, -15.691, 26.079], [-3.924, -13.426, 26.079], [-7.434, -20.221, 26.079], [-3.924, -17.956, 26.079], [-7.434, -24.751, 26.079], [-3.924, -22.486, 26.079], [-7.434, -29.281, 26.079], [-3.924, -27.016, 26.079]]}, "structure_relaxed_by_DFT": {"cell_angstrom": [[-7.02, 0.0, 0.0], [0.0, -18.12, 0.0], [0.0, 0.0, 31.579]], "elements": ["Mo", "Mo", "Mo", "Mo", "Mo", "Mo", "C", "C", "C", "C", "C", "C", "Mo", "Mo", "Mo", "Mo", "Mo", "Mo", "Mo", "Mo", "Mo", "Mo", "Mo", "Mo", "C", "C", "C", "C", "C", "C", "Mo", "Mo", "Mo", "Mo", "Mo", "Mo", "Mo", "Mo", "Mo", "Mo", "Mo", "Mo", "C", "C", "C", "C", "C", "C", "Mo", "Mo", "Mo", "Mo", "Mo", "Mo", "Mo", "Mo", "Mo", "Mo", "Mo", "Mo", "C", "C", "C", "C", "C", "C", "Mo", "Mo", "Mo", "Mo", "Mo", "Mo", "Mo", "Mo", "Mo", "Mo", "Mo", "Mo", "C", "C", "C", "C", "C", "C", "Mo", "Mo", "Mo", "Mo", "Mo", "Mo", "Mo", "Mo", "Mo", "Mo", "Mo", "Mo", "C", "C", "C", "C", "C", "C", "Mo", "Mo", "Mo", "Mo", "Mo", "Mo", "Sb", "Sb", "Sb", "Sb", "Sb", "Sb", "Sb", "Sb", "Sb", "Sb", "Sb", "Sb", "Sb", "Sb", "Sb", "Sb", "Sb", "Sb", "Sb", "Sb", "Sb", "Sb", "Sb", "Sb", "Sb", "Sb", "Sb", "Sb", "Sb", "Sb", "Sb", "Sb", "Sb", "Sb", "Sb", "Sb", "Sb", "Sb", "Sb", "Sb", "Sb", "Sb", "Sb", "Sb", "Sb", "Sb", "Sb", "Sb"], "positions_angstrom": [[-6.094, -8.302, 5.5], [-6.094, -2.262, 5.5], [-6.094, -14.342, 5.5], [-6.236, -11.321, 5.655], [-6.236, -5.281, 5.655], [-6.236, -17.361, 5.655], [-1.283, -11.378, 5.688], [-1.283, -5.338, 5.688], [-1.283, -17.418, 5.688], [-4.729, -9.807, 5.515], [-4.729, -3.767, 5.515], [-4.729, -15.847, 5.515], [-3.352, -11.323, 6.053], [-3.352, -5.283, 6.053], [-3.352, -17.363, 6.053], [-3.399, -8.304, 6.266], [-3.399, -2.264, 6.266], [-3.399, -14.344, 6.266], [-1.224, -9.769, 7.119], [-1.224, -3.729, 7.119], [-1.224, -15.809, 7.119], [-1.192, -6.74, 7.238], [-1.192, -0.7, 7.238], [-1.192, -12.78, 7.238], [-4.725, -6.781, 5.513], [-4.725, -0.741, 5.513], [-4.725, -12.821, 5.513], [-6.771, -8.296, 7.381], [-6.771, -2.256, 7.381], [-6.771, -14.335, 7.381], [-5.303, -6.77, 7.677], [-5.303, -0.73, 7.677], [-5.303, -12.81, 7.677], [-5.309, -9.838, 7.677], [-5.309, -3.798, 7.677], [-5.309, -15.878, 7.677], [-3.107, -8.266, 8.815], [-3.107, -2.226, 8.815], [-3.107, -14.306, 8.815], [-3.076, -11.364, 8.804], [-3.076, -5.324, 8.804], [-3.076, -17.404, 8.804], [-5.149, -11.341, 9.147], [-5.149, -5.301, 9.147], [-5.149, -17.381, 9.147], [-1.639, -9.799, 9.147], [-1.639, -3.759, 9.147], [-1.639, -15.839, 9.147], [-0.207, -11.344, 9.407], [-0.207, -5.304, 9.407], [-0.207, -17.384, 9.407], [-0.174, -8.324, 9.443], [-0.174, -2.284, 9.443], [-0.174, -14.364, 9.443], [-5.014, -9.788, 10.599], [-5.038, -3.744, 10.595], [-5.028, -15.821, 10.588], [-4.966, -6.761, 10.631], [-4.98, -0.717, 10.634], [-4.974, -12.789, 10.637], [-0.04, -6.795, 10.879], [-0.057, -0.746, 10.877], [-0.044, -12.829, 10.883], [-3.561, -8.318, 10.947], [-3.578, -2.278, 10.936], [-3.572, -14.34, 10.927], [-2.119, -6.789, 11.122], [-2.14, -0.738, 11.123], [-2.12, -12.816, 11.13], [-2.117, -9.834, 11.173], [-2.122, -3.782, 11.161], [-2.134, -15.859, 11.167], [-6.959, -8.316, 12.354], [-6.974, -2.291, 12.312], [-6.962, -14.374, 12.335], [-6.912, -11.379, 12.405], [-6.921, -5.328, 12.368], [-6.959, -17.406, 12.376], [-1.954, -11.384, 12.681], [-1.99, -5.326, 12.625], [-2.002, -17.409, 12.642], [-5.494, -9.815, 12.65], [-5.501, -3.789, 12.667], [-5.507, -15.866, 12.644], [-4.024, -11.356, 12.859], [-4.08, -5.356, 12.841], [-4.076, -17.412, 12.844], [-3.976, -8.374, 12.998], [-4.016, -2.337, 12.965], [-4.007, -14.4, 12.974], [-1.751, -9.714, 13.952], [-1.824, -3.691, 13.945], [-1.801, -15.72, 13.884], [-1.886, -6.828, 14.046], [-1.939, -0.84, 14.09], [-1.899, -12.931, 14.104], [-3.877, -6.751, 14.401], [-3.955, -0.671, 14.366], [-3.892, -12.801, 14.394], [-0.371, -8.25, 14.498], [-0.406, -2.253, 14.406], [-0.32, -14.29, 14.514], [-5.889, -6.745, 14.538], [-5.944, -0.771, 14.439], [-5.884, -12.791, 14.403], [-5.977, -9.733, 14.603], [-6.082, -3.73, 14.624], [-6.086, -15.848, 14.592], [-5.22, -16.054, 17.168], [-8.97, -13.691, 16.871], [-5.146, -20.233, 16.777], [-7.934, -17.374, 16.037], [-5.134, -26.311, 16.742], [-8.444, -23.364, 16.288], [-5.576, -29.86, 16.887], [-9.102, -27.789, 16.734], [-9.748, -16.011, 18.364], [-6.639, -13.928, 18.572], [-9.337, -20.458, 16.578], [-6.512, -18.306, 18.51], [-9.983, -25.57, 18.368], [-5.694, -23.274, 17.052], [-10.226, -29.804, 18.462], [-6.833, -27.777, 18.46], [-7.503, -16.26, 20.726], [-3.993, -13.995, 20.726], [-7.503, -20.79, 20.726], [-3.993, -18.525, 20.726], [-7.503, -25.32, 20.726], [-3.993, -23.055, 20.726], [-7.503, -29.85, 20.726], [-3.993, -27.584, 20.726], [-5.163, -16.26, 22.236], [-8.673, -13.995, 22.236], [-5.163, -20.79, 22.236], [-8.673, -18.525, 22.236], [-5.163, -25.32, 22.236], [-8.673, -23.055, 22.236], [-5.163, -29.85, 22.236], [-8.673, -27.585, 22.236], [-9.843, -16.26, 24.507], [-6.333, -13.995, 24.507], [-9.843, -20.79, 24.507], [-6.333, -18.525, 24.507], [-9.843, -25.32, 24.507], [-6.333, -23.055, 24.507], [-9.843, -29.85, 24.507], [-6.333, -27.585, 24.507], [-7.503, -16.26, 26.017], [-3.993, -13.995, 26.017], [-7.503, -20.79, 26.017], [-3.993, -18.525, 26.017], [-7.503, -25.32, 26.017], [-3.993, -23.055, 26.017], [-7.503, -29.85, 26.017], [-3.993, -27.584, 26.017]]}, "work_of_adhesion_is_capped": "The calculated work to part is larger than the metal's own work of cohesion, so the work of adhesion is the latter. The work to part is the interface's, and a margin of under about 0.1 J/m² doesn't settle which would break first.", "notes_on_the_results": {"warnings": ["The first layer's atoms have moved sideways against one another by 0.7 Å in rms, so that layer has turned or rearranged under the rest of the film, and the results are for that structure.", "The film lies on a reconstruction that, when bare, is 0.17 J/m² above the other. The work to part assumes that the face has time to rebuild as it's bared, and would be 1.72 J/m² if it hadn't. A film that is laid cold may stay on the lower reconstruction, where it takes 1.43 J/m² to part.", "The face's reconstructions come from short searches, so the film or the bare face may prefer yet another."], "why_null": "work_to_part_by_PET_MAD_J_per_m2 and given_back_as_sides_relax_J_per_m2 weren't calculated for the slabs that give the work to part."}, "run_times": ["search of a film's placings with PET-MAD (156 atoms): 131 s on 16 vCPUs (AMD EPYC).", "r²SCAN+rVV10 relaxation of a slab, 6 runs (48 to 156 atoms): 41 to 4,950 s each on 16 vCPUs (AMD EPYC, Intel Xeon).", "r²SCAN+rVV10 single point of a bare slab, 2 runs (108 atoms): 85 to 188 s each on 16 vCPUs (Intel Xeon).", "r²SCAN+rVV10 single point of a bare film in the DFT code, 2 runs (48 atoms): 47 to 94 s each on 16 vCPUs (Intel Xeon).", "r²SCAN+rVV10 single point of a joined cell, 2 runs (156 atoms): 443 to 480 s each on 16 vCPUs (Intel Xeon).", "search of a film's placings with PET-MAD (156 atoms): 116 s on 16 vCPUs (AMD EPYC).", "r²SCAN+rVV10 relaxation of a joined cell (156 atoms): 3,379 s on 16 vCPUs (AMD EPYC).", "r²SCAN+rVV10 relaxation of a bare slab, 2 runs (108 atoms): 679 to 1,468 s each on 16 vCPUs (Intel Xeon).", "r²SCAN+rVV10 relaxation of a bare film in the DFT code, 2 runs (48 atoms): 56 to 2,862 s each on 16 vCPUs (AMD EPYC, Intel Xeon)."]}